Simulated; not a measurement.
{"formula": "SrIrGa3", "space_group": "Cmcm", "property": "relaxed structure and formation energy", "method": {"name": "r²SCAN", "program": "dft", "known_error": "On alloys and other crystals with few anions or none in our tests, it missed measured formation enthalpies by 0.05 eV per atom and volumes by 1.5% on average. Its competing phases and elements may have used any of our builds. Put on one zero, their energies agreed within 0.13 meV per atom in nine of ten, but about one magnetic run in fifty ended in another state."}, "notes": ["The values with spin–orbit coupling rest on a further run, with no atom moved. All the others leave it out.", "The hull is built from a list of measured and predicted phases of these elements, in the same method. Most of those were relaxed by a learned potential and then loosely by DFT, which in a few left the potential's cell as it was.", "In our tests the cohesive energies of 22 transition metals missed by 0.4 eV per atom on average, and a compound carries its elements' errors in proportion.", "The states at the Fermi level are averaged over about 0.1 eV.", "A label such as Ga1 counts that element's sites, in the structure's order.", "The formation energy is relative to fcc Sr (ferromagnetic in r²SCAN, unlike the real metal; the moments lower that metal by about 8 meV per Sr atom), fcc Ir and α-Ga.", "Our list of phases has no other structure of this formula, so none was compared."], "structure": {"cell": {"a": 6.309, "b": 10.355, "c": 6.12}, "sites": [["Sr", "4c", 0, 0.2425, 0.25], ["Ir", "4c", 0, 0.8955, 0.25], ["Ga", "4c", 0, 0.6621, 0.25], ["Ga", "8e", 0.2658, 0, 0]], "relaxed_in": "r²SCAN", "before_relaxation": {"source": "a calculated one from the Alexandria database", "space_group": "Cmcm", "cell": {"a": 6.378, "b": 10.481, "c": 6.15}, "sites": [["Sr", "4c", 0, 0.2415, 0.25], ["Ir", "4c", 0, 0.8963, 0.25], ["Ga", "4c", 0, 0.6638, 0.25], ["Ga", "8e", 0.2671, 0, 0]]}}, "values": {"formation_energy_eV_per_atom": -0.585, "energy_above_hull_meV_per_atom": 22, "cohesive_energy_eV_per_atom": 4.07, "band_gap_eV": 0.0, "states_at_fermi_level_per_eV_per_atom": 0.44, "unenhanced_sommerfeld_coefficient_mJ_per_K2_per_mol_of_atoms": 1.05, "density_g_per_cm3": 8.12, "volume_Å3_per_atom": 19.99, "magnetic_order": "none", "formation_energy_with_spin_orbit_eV_per_atom": -0.576, "band_gap_with_spin_orbit_eV": 0.0, "states_at_fermi_level_with_spin_orbit_per_eV_per_atom": 0.41, "dimensions_of_bonding": 3, "is_polar": false, "nearest_neighbours_Å": {"Ir–Ga": 2.42, "Sr–Ga": 3.22}, "neighbours": {"Sr": "12 Ga at 3.22 to 3.41 Å and 5 Ir (2 at 3.38, 2 at 3.53 and 1 at 3.59 Å)", "Ir": "5 Ga (1 at 2.42 and 4 at 2.51 Å) and 5 Sr (2 at 3.38, 2 at 3.53 and 1 at 3.59 Å)", "Ga1": "1 Ir at 2.42 Å, 4 Ga at 2.71 Å and 4 Sr (2 at 3.22 and 2 at 3.26 Å)", "Ga2": "2 Ir at 2.51 Å, 6 Ga at 2.71 to 3.35 Å and 4 Sr (2 at 3.39 and 2 at 3.41 Å)"}, "shortest_distances_of_other_pairs_Å": {"Ir–Ir": 3.75}, "lowest_mixture_of_other_formulas": [{"formula": "Sr2Ir3Ga9", "space_group": "C2/c", "share_of_atoms": 0.56, "formation_energy_eV_per_atom": -0.584, "structure_is_from": "Alexandria"}, {"formula": "SrGa2", "space_group": "P6/mmm", "share_of_atoms": 0.24, "formation_energy_eV_per_atom": -0.602, "structure_is_from": "the Materials Project"}, {"formula": "SrIr2Ga2", "space_group": "Fddd", "share_of_atoms": 0.2, "formation_energy_eV_per_atom": -0.674, "structure_is_by_analogy": true}], "energy_above_that_mixture_meV_per_atom": 22}, "notes_on_the_results": {"notes": ["DFT reaches this structure both by itself and after a learned potential has taken the relaxation's first steps. No distortion of lower symmetry was looked for, except any that an order of spins or orbitals brings, so the crystal may be unstable against one.", "The relaxed crystal is itself among the listed phases, one from Alexandria.", "No lower state came from starting with parallel or opposed spins."]}, "run_times": {"relaxation_and_ground_state": ["The learned potential PET-MAD, first guess at the structure, which DFT may not use (10 atoms): 13 s on 4 vCPUs (Intel Xeon).", "r²SCAN single point, 8 runs (10 atoms): from 10 s (180 k-points, light settings) to 28 s (180 k-points, spin-polarised, light settings) on 4 vCPUs (AMD EPYC), summing to 2.2 min.", "r²SCAN single point, 4 runs (20 atoms, spin-polarised, light settings): from 9 s (90 k-points) to 20 s (108 k-points) on 16 vCPUs (AMD EPYC), summing to 58 s.", "r²SCAN relaxation, 2 runs (10 atoms): 12 s (448 k-points, 3 steps) and 14 s (180 k-points, 6 steps) on 16 vCPUs (AMD EPYC).", "r²SCAN relaxation (10 atoms, 72 k-points, 6 steps): 16 s on 4 vCPUs (AMD EPYC).", "r²SCAN single point with band energies (10 atoms, 240 k-points, bands at 179 k-points): 12 s on 16 vCPUs (AMD EPYC).", "r²SCAN single point with density of states (10 atoms, 90 k-points, 720-point k-mesh for the density of states): 10 s on 16 vCPUs (AMD EPYC).", "r²SCAN+SOC single point with density of states (10 atoms, 90 k-points, 720-point k-mesh for the density of states): 26 s on 16 vCPUs (AMD EPYC).", "Together these used 46 vCPU-minutes."]}}